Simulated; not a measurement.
{"formula": "MgPd2Ga5", "space_group": "Immm", "property": "plasma frequency and Fermi velocity", "method": {"name": "r²SCAN", "program": "The DFT code and BoltzTraP2 26.3.1", "known_error": "In our tests on 28 metals, its plasma frequencies missed the measured ones by 13% in the median and were mostly too high, most of all in the magnets Fe and FeSn, at 1.7 and 2.6 times the measured."}, "notes": ["BoltzTraP2 interpolated the bands from 1781 irreducible k-points. The sums over the Fermi surface are at 300 K, without spin–orbit coupling. The plasma frequency is Drude's, unscreened. All electrons are taken to have one mean free path λ, which isn't calculated. Correlations that make electrons heavier are left out."], "structure": {"cell": {"a": 3.505, "b": 8.136, "c": 9.487}, "sites": [["Mg", "2a", 0, 0, 0], ["Pd", "4j", 0.5, 0, 0.2368], ["Ga", "2d", 0.5, 0, 0.5], ["Ga", "8l", 0, 0.2044, 0.3557]], "relaxed_in": "r²SCAN", "starting_structure": "a calculated one from the Alexandria database"}, "values": {"plasma_frequency_eV": 5.75, "rms_fermi_velocity_1e5_m_per_s": 8.36, "resistivity_times_mean_free_path_1e-16_ohm_m2": 13.0, "lowest_plasma_frequency_eV": 4.86, "highest_plasma_frequency_eV": 6.33, "resistivity_times_mean_free_path_along_best_axis_1e-16_ohm_m2": 10.9, "resistivity_times_mean_free_path_along_worst_axis_1e-16_ohm_m2": 16.8}, "ground_state": {"method": "r²SCAN", "program": "dft", "energy_above_hull_meV_per_atom": 70, "magnetic_order": "none"}, "notes_on_the_results": {"notes": ["The plasma frequency is 6.33 eV along a, 5.95 along c and 4.86 along b, with a root mean square of 5.75. On their own k-mesh, these sums have 0.31 states per eV and atom at the Fermi level.", "The resistivity times λ is 10.9 × 10⁻¹⁶ Ω m² along a, 12.6 along c and 16.8 along b, with a harmonic mean of 13.0."]}, "run_times": {"this_property": ["r²SCAN single point with band energies (8 atoms, 375 k-points, bands at 114 k-points): 34 s on 4 vCPUs (AMD EPYC).", "r²SCAN single point with band energies, 6 runs (8 atoms, 375 k-points): from 9 s (bands at 259 k-points) to 32 s (bands at 1,781 k-points) on 16 vCPUs (AMD EPYC), summing to 90 s.", "BoltzTraP2, band interpolation and Boltzmann transport, 4 runs (8 atoms, 5 bands): from 13 s (114 irreducible k-points) to 32 s (1,781 irreducible k-points) on 4 vCPUs (Intel Xeon), summing to 74 s.", "Together these used 31 vCPU-minutes."]}}